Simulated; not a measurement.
{"formula": "BaCoGe", "space_group": "Cmme", "property": "orbital make-up of the electronic states", "method": {"name": "r²SCAN+rVV10, with Löwdin's projections of the states", "program": "our DFT code", "known_error": "In our tests on 61 crystals, our DFT code and VASP agreed within 0.05 eV on a centre and 1 point on a share nine times in ten, but another choice of orbitals often changes a share by 10 to 60% of itself, and typically moves a centre by 0.1 eV, or by 0.3 for an early metal's d and 0.7 for a metal's p."}, "notes": ["Our DFT code projects the states on free atoms' orbitals, made orthogonal by Löwdin's method, and our own script averages over energy, so counts and shares are approximate.", "A shell's centre is the mean energy of the middle 80% of its filled states, over all its element's atoms, and its marks are the means around their 10% and 90% points. Its count includes its share of the bonds, so a formally empty shell has one too.", "Energies are from the Fermi level, and states are counted down to −12 eV, or −17 for Ba 5p, Ge 4s and Ge 4p. A shell may have gaps between its marks, so its centre is a mean and needn't be a level. Weight in a distant band can pull a mark far out, and the centre too.", "Densities of states are of both spins, and are converged to about 5%, except beside narrow peaks and in dips. Those at the Fermi level are averaged over about 0.1 eV, so beside a steep edge they take in its tail.", "The rest of the states lies in shells that aren't named, such as most elements' outer s, or in no orbital, as between the atoms. Most metals' empty p shells aren't projected on, so their neighbours' counts and shares take in part of that weight.", "The empty d shell of Ba is projected on for the shares, and not for the counts.", "The d shell of Ba is wide enough to take in part of the neighbours' states, so its weight at the Fermi level can be too high.", "These states are calculated without spin–orbit coupling, which would split Ba 5p.", "The remaining notes are on the crystal's structure and ground state.", "r²SCAN puts the magnetic metals Cr, Fe and Co too low in energy beside many of their compounds, so one that has been made can seem unstable, most of all where that element is among its competing phases.", "r²SCAN+rVV10 can give a metal moments that are too large, or that the real one lacks, and can choose the wrong order."], "structure": {"cell": {"a": 5.756, "b": 5.877, "c": 9.847}, "sites": [["Ba", "4g", 0, 0.25, 0.2863], ["Co", "4a", 0.25, 0, 0], ["Ge", "4g", 0, 0.25, 0.8804]], "relaxed_in": "r²SCAN+rVV10", "starting_structure": "a calculated one from the Alexandria database"}, "values": {"filled_shells": {"Ba 5p": {"electrons_per_atom": 6.0, "centre_eV": -13.98, "lower_mark_eV": -14.3, "upper_mark_eV": -13.6}, "Co 3d": {"electrons_per_atom": 7.9, "centre_eV": -2.14, "lower_mark_eV": -3.7, "upper_mark_eV": -0.8}, "Ge 4s": {"electrons_per_atom": 1.6, "centre_eV": -8.61, "lower_mark_eV": -9.9, "upper_mark_eV": -4.6}, "Ge 4p": {"electrons_per_atom": 3.6, "centre_eV": -2.63, "lower_mark_eV": -5.1, "upper_mark_eV": -0.8}}, "states_at_the_fermi_level_per_eV_per_atom": 0.49, "mean_states_per_eV_per_atom_in_ranges_from_the_fermi_level": {"−1.5 to 0 eV": 0.96, "−0.3 to 0 eV": 0.64, "0 to 0.3 eV": 0.38, "0 to 1.5 eV": 0.76}, "shares_at_the_fermi_level_percent": {"Ba 5d": 41, "Co 3d": 28, "Ge 4p": 15, "Ge 4s": 1, "the rest": 14}, "states_at_the_fermi_level_per_eV_per_atom_of_its_element": {"Ba 5d": 0.61, "Co 3d": 0.41, "Ge 4s": 0.015, "Ge 4p": 0.22}}, "ground_state": {"method": "r²SCAN+rVV10", "program": "our DFT code", "energy_above_hull_meV_per_atom": 138, "magnetic_order": "antiferromagnetic"}, "notes_on_the_results": {"notes": ["Within 1.5 eV of the Fermi level the density of states, per eV and atom and averaged over about 0.1 eV, is highest (1.85) at −0.85 eV. It stays above half of that from −1.33 to −0.68 eV. Within 1.5 eV of the Fermi level it is lowest (0.35) at +0.20 eV.", "The remaining notes are on the crystal's structure and ground state.", "The crystal's relaxation began in space group Cmcm with 6 atoms in the primitive cell, and didn't keep that symmetry."]}, "run_times": {"this_property": ["Our DFT code, r²SCAN+rVV10 single point with density of states, 2 runs (12 atoms, 144 k-points, 924-point k-mesh for the density of states, spin-polarised): 2.2 to 2.4 min each on 16 vCPUs (AMD EPYC).", "Of these, the runs added for the analysis of the shells (methods run: r²SCAN+rVV10) used 39 vCPU-minutes.", "Of these, the runs added for the analysis of the Fermi level (methods run: r²SCAN+rVV10) used 35 vCPU-minutes.", "A calculation may also rest on runs that weren't added for it."]}}